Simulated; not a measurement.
{"formula": "In2AlN3", "space_group": "Cmc2_1", "property": "point defect", "of": {"defect": "N vacancy", "site": ["N", "8b", 0.1512, 0.1817, 0.601]}, "method": {"name": "DD-RSH-CAM supercell at one k-point, with the atoms held where r²SCAN left them after a search in PBEsol, and corrected for its size", "program": "VASP 6.6.1, with our DFT code for the band gap and the permittivities, and pydefect 0.10.1 for the correction", "known_error": "Seven anion vacancies' levels were 0.2 eV from measured ones on average."}, "notes": ["VASP then ran DD-RSH-CAM on four of the defect's structures and on the perfect cell, with the atoms held. Those are the states that were stable in r²SCAN or might become so, and the hybrid hasn't tested any other charge. The valence-band top is the perfect cell's highest level, moved by r²SCAN's step from its k-point to the true top, and the gap of 2.3 eV is DD-RSH-CAM's by our DFT code. DD-RSH-CAM's share of exact exchange falls from 100% at short range to 16% at long range, which is the inverse of the crystal's electronic permittivity, and is half way between at 0.4 Å.", "The remaining notes are on the crystal's structure and ground state.", "The gap in r²SCAN is typically 20 to 30% too narrow, by our tests."], "caution": "Some of these results are doubtful; see the notes after them.", "values": {"host_band_gap_eV": 2.32, "stable_charges": [3, 2, 1, 0], "transition_levels": [{"charges": "+3/+2", "above_valence_band_eV": 0.64, "below_conduction_band_eV": 1.68}, {"charges": "+2/+1", "above_valence_band_eV": 0.7, "below_conduction_band_eV": 1.62}, {"charges": "+1/0", "above_valence_band_eV": 2.3, "below_conduction_band_eV": 0.02, "kind": "shallow donor"}]}, "structure": {"cell": {"a": 10.206, "b": 5.874, "c": 5.442}, "sites": [["In", "8b", 0.1619, 0.1736, 0], ["Al", "4a", 0, 0.341, 0.4976], ["N", "4a", 0, 0.3681, 0.1487], ["N", "8b", 0.1512, 0.1817, 0.601]], "relaxed_in": "r²SCAN", "starting_structure": "a calculated one from the Alexandria database"}, "ground_state": {"method": "r²SCAN", "program": "our DFT code", "energy_above_hull_meV_per_atom": 12, "magnetic_order": "none"}, "notes_on_the_results": {"notes": ["Charges from +3 to −1 were calculated, in a supercell of 72 atoms whose images lie 10.2 Å apart. There, at one mean-value k-point, away from Γ, VASP relaxed 14 defect structures with PBEsol, and then, with r²SCAN, the best at each charge that the defect held. A relaxation stops, often at its first step in the second functional, once it is predicted to gain under 4 meV more in the first or 8 meV in the second, and that gain is counted. One that runs out of steps may have up to 50 meV left. The size correction (after Kumagai and Oba) uses a static permittivity of 10.5 to 12.1 by axis. Of two sites it is on the one that is lowest at a charge of +3, by 0.43 eV in PBEsol. Its other charges were started only there, and on another site its levels may differ.", "As the Fermi level rises through the gap, the defect's charge goes from +3 to +2, then +1, then 0. (+3/+2) lies 0.64 eV above the valence-band top and 1.68 eV below the conduction-band bottom. (+2/+1) lies 0.70 eV above the valence-band top and 1.62 eV below the conduction-band bottom. (+1/0) is shallow: no deeper state of its electron was found, and a hydrogen-like model with a calculated band mass of 0.17 free-electron masses binds it by roughly 0.019 eV. No negative state was found to be stable in the gap.", "Counting from the valence-band top, the study from r²SCAN's energies, in HSE06's gap of 2.1 eV, has (+3/+2) at 0.33 eV; (+2/+1) at 0.44 eV; (+1/0) shallow, about 0.019 eV from the conduction-band bottom by a hydrogen-like model. That puts (+3/+2) 1.73 eV and (+2/+1) 1.62 eV below HSE06's conduction-band bottom.", "At a charge of +3, its nearest Al (at first 1.89 Å away) moves about 0.45 Å outwards, and its 3 nearest In (at first 2.17 Å away) move about 0.35 Å outwards. At a charge of +2, with one unpaired electron and 61% of the atoms' spin on two In and six N, its nearest Al (at first 1.89 Å away) moves about 0.35 Å outwards, and its 3 nearest In (at first 2.17 Å away) move about 0.15 Å outwards. At a charge of +1, its nearest Al (at first 1.89 Å away) moves about 0.3 Å outwards, and its 3 nearest In (at first 2.17 Å away) move about 0.05 Å inwards.", "No search was made for a distortion that traps its electron on the host's atoms, and one so light is taken to stay free.", "A shallow level's depth isn't the hybrid's own, since the model takes its mass and permittivity from the study in r²SCAN. The charge +2 is stable by only 0.03 eV, which is within this method's error, so it may not be stable at all."]}, "run_times": {"this_property": ["Our DFT code, r²SCAN DFPT permittivity and Born charges with their ground state (12 atoms, 144 k-points, 576-point k-mesh for the density and further k-points of its own for the field's response): 1.9 min on 16 vCPUs (AMD EPYC).", "Our DFT code, RPA@r²SCAN dielectric matrix at one q-point with its ground state (12 atoms, 4 k-points, 680 empty bands, 150 eV screening cutoff): 12 s on 16 vCPUs (AMD EPYC).", "Our DFT code, DD-RSH-CAM single point (12 atoms, 90 k-points): 27 s on 16 vCPUs (AMD EPYC).", "Our DFT code, DD-RSH-CAM's screened stand-in single point with band energies (12 atoms, 90 k-points, bands at 1 k-point): 76 s on 16 vCPUs (Intel Xeon).", "Our DFT code, r²SCAN single point (12 atoms, 72 k-points): 8 s on 4 vCPUs (Intel Xeon Platinum 8259CL).", "Our DFT code, HSE06 single point with band energies (12 atoms, 90 k-points, bands at 1 k-point): 50 s on 16 vCPUs (AMD EPYC).", "Our DFT code, r²SCAN single point with band energies (12 atoms, 150 k-points, bands at 4 k-points): 12 s on 4 vCPUs (AMD EPYC).", "Our DFT code, r²SCAN DFPT Γ-point phonons, permittivity and Born charges with their ground state (12 atoms, 144 k-points, 576-point k-mesh for the density and further k-points of its own for the field's response): 8.1 min on 4 vCPUs (Intel Xeon 6975P-C).", "pydefect, finite-size charge corrections, 20 runs: 2 to 4 s each on 4 vCPUs, summing to 52 s.", "Its runs, timed or not, include those on the perfect crystal, and the semilocal search for the defect's structures."]}}